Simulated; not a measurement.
{"material": "I4/mmm VNi₃(112) on Pm-3m LaPd₃(111)", "family": "joints between two conductors", "design": {"substrate": "LaPd3", "film": "VNi3", "fit": 1}, "method": "One abrupt interface between two stoichiometric slabs in vacuum, at 0 K, with the film strained to the substrate. Indices are on the axes of each space group's standard setting. Each crystal was relaxed beforehand in r²SCAN+rVV10 in VASP. The learned potential PET-MAD ranked its faces and endings, and with D3 chose the arrangement, and but for magnetic metals and some other magnets set the film's thinning and inner displacements and each slab's far face, which DFT holds as they are. r²SCAN+rVV10 in our DFT code (PAW, 480 eV, dipole correction) relaxed up to 6 Å on each side of the interface, and the same atoms of each slab alone, for up to three pairs of endings. The values are those of the pair with the highest work of separation less the cost of its two cuts, which is the potential's less what the bare slabs gain in DFT.", "check_against_measurements": {"summary": "The works were compared with published values for 30 pairs. The 6 pairs of solid elements, whose values rest on estimated surface energies, were 0.27 J/m² off (root mean square), but the 24 of a metal on a carbide, nitride or boride, mostly measured as liquid drops and then raised by 28% (the median by which the solid metals' calculated surface energies exceed their liquids' measured surface tensions), were 1.3 J/m² too high on average, and their differences hardly beat predicting none (1.15 against 1.26 J/m²). The work functions of 41 faces, nearly all of elements, were 0.31 eV off, and 0.11 eV too low on average. Works between other compounds, and the distance, are unchecked. About a fifth of the library was added after this comparison: most of its magnets, ordered alloys and semimetals, every crystal of over 24 atoms, and those with Pr, Nd or a noble gas.", "properties": {"work of separation": {"bar": "missed, with an error in a change of 1.18 J/m², against a bar of 0.45 and 1.44 for predicting no change", "least_change_taken_as_resolved": "1.45 J/m²"}, "contact potential": {"bar": "missed, with an error in a change of 0.41 eV, against a bar of 0.30 and 0.82 for predicting no change", "least_change_taken_as_resolved": "0.45 eV"}}}, "warnings": ["Nothing tests how far the two crystals would react in time, or whether this interface could be grown. Other faces, endings or oxygen contents can give very different values."], "substrate": {"formula": "LaPd3", "space_group": "Pm-3m", "lattice_lengths_A": [4.184, 4.184, 4.184], "face": "(111)", "cells_in_the_ending": 1, "outer_planes_before_relaxing": "LaPd₃, LaPd₃ at 2.4 Å", "on_the_relaxed_bare_face": "each element's outermost atom lies at a depth of 0.0 Å for La and 0.3 Å for Pd", "bare_work_function_eV": 3.69}, "film": {"formula": "VNi3", "space_group": "I4/mmm", "lattice_lengths_A": [3.484, 3.484, 7.109], "face": "(112)", "cells_in_the_ending": 1, "outer_planes_before_relaxing": "VNi₃, VNi₃ at 2.0 Å", "on_the_relaxed_bare_face": "each element's outermost atom lies at a depth of 0.0 Å for Ni and 0.1 Å for V", "note": "The lattice lengths are the unstrained crystal's, and the bare levels the strained film's.", "bare_work_function_eV": 5.03}, "fit": "4 cells of VNi₃(112) on 3 of LaPd₃(111), with [02-1] along [1-21], in 91.0 Å² and 156 atoms; the film is strained by +4.0% and +2.6% in the plane and −1.9% along its normal", "values": {"work_of_separation_J_per_m2": 3.36, "shortest_distance_across_A": 2.44, "contact_potential_eV": 1.33}, "standard_errors": {}, "definitions": {"work_of_separation_J_per_m2": "The energy to part the interface into two relaxed slabs, with the film still strained.", "shortest_distance_across_A": "The shortest distance between an atom of the substrate and one of the film.", "contact_potential_eV": "The film's work function less the substrate's, on the bare faces that join."}, "search": ["the learned potential PET-MAD, with D3's dispersion, relaxed 32 placings, and has a work of separation of 3.54 J/m² for this one", "LaPd₃ ends, before relaxing and in one cell of its face, in LaPd₃, LaPd₃ at 2.4 Å", "VNi₃ ends, before relaxing and in one cell of its face, in VNi₃, VNi₃ at 2.0 Å"], "other_endings": [], "bonding": "shortest distance across 2.44 Å (V–Pd, the film's atom first); contacts within 1.17 times their covalent radii and 0.7 Å of both atoms' shortest: V–Pd 6.6 per nm² at 2.44–3.10 Å, Ni–Pd 22.0 per nm² at 2.47–3.04 Å, Ni–La 8.8 per nm² at 2.58–3.15 Å", "structure": {"cell_A": [[0.0, 10.248, 0.0], [-8.875, -5.124, 0.0], [0.0, 0.0, 35.84]], "symbols": "La Pd Pd Pd La Pd Pd Pd La Pd Pd Pd La Pd Pd Pd La Pd Pd Pd La Pd Pd Pd La Pd Pd Pd La Pd Pd Pd La Pd Pd Pd La Pd Pd Pd La Pd Pd Pd La Pd Pd Pd La Pd Pd Pd La Pd Pd Pd La Pd Pd Pd V Ni Ni Ni V Ni Ni Ni V Ni Ni Ni V Ni Ni Ni V Ni Ni Ni V Ni Ni Ni V Ni Ni Ni V Ni Ni Ni V Ni Ni Ni V Ni Ni Ni V Ni Ni Ni V Ni Ni Ni V Ni Ni Ni V Ni Ni Ni V Ni Ni Ni V Ni Ni Ni V Ni Ni Ni V Ni Ni Ni V Ni Ni Ni V Ni Ni Ni V Ni Ni Ni V Ni Ni Ni V Ni Ni Ni V Ni Ni Ni", "substrate_atoms": 60, "positions_from_the_learned_potential_A": [[-5.92, 3.43, 6.95], [-1.5, 0.87, 7.18], [-2.96, 3.4, 7.18], [-4.42, 0.87, 7.18], [-5.92, 0.0, 9.5], [-4.47, 2.58, 9.48], [-2.96, -0.03, 9.49], [-7.36, 2.59, 9.49], [-2.96, 1.71, 11.9], [-7.4, 4.27, 11.9], [-5.92, 1.71, 11.9], [-4.44, 4.27, 11.9], [-5.92, 3.41, 14.28], [-1.46, 0.84, 14.26], [-2.95, 3.4, 14.29], [-4.42, 0.85, 14.3], [-5.93, -0.01, 16.66], [-4.43, 2.58, 16.7], [-5.98, 5.12, 16.74], [-7.43, 2.63, 16.79], [-0.0, 3.43, 6.95], [-4.46, 6.0, 7.18], [-5.91, -1.72, 7.18], [-7.38, -4.25, 7.18], [-8.87, -5.12, 9.5], [-7.43, -2.54, 9.48], [-5.92, 5.09, 9.49], [-1.44, 2.59, 9.49], [-5.92, -3.42, 11.9], [-1.48, 4.27, 11.9], [0.0, 1.71, 11.9], [-7.4, -0.85, 11.9], [-8.87, -1.7, 14.34], [-4.46, 5.97, 14.3], [-5.92, -1.71, 14.29], [-7.39, -4.25, 14.32], [-0.06, 0.02, 16.66], [-7.33, -2.54, 16.78], [-8.85, 0.12, 16.75], [-1.63, 2.49, 16.76], [-2.96, -1.7, 6.95], [-7.42, 0.87, 7.18], [-8.87, 3.4, 7.18], [-1.46, 6.0, 7.18], [-2.96, 5.13, 9.5], [-1.51, 7.71, 9.48], [-8.87, -0.03, 9.49], [-4.4, -2.54, 9.49], [-0.0, 6.83, 11.9], [-4.44, -0.85, 11.9], [-2.96, 6.83, 11.9], [-1.48, -0.85, 11.9], [-2.97, 8.53, 14.33], [-7.4, 0.87, 14.31], [-0.01, 8.52, 14.32], [-1.48, 5.97, 14.28], [-2.96, 5.14, 16.65], [-1.48, 7.61, 16.74], [-2.99, 0.14, 16.78], [-4.51, 7.63, 16.74], [-1.98, 6.78, 28.78], [-4.19, -2.17, 28.89], [-4.2, 5.54, 28.88], [-1.95, 4.24, 28.88], [-4.91, 6.83, 26.99], [-2.71, 5.53, 26.94], [-0.49, 6.82, 26.91], [-2.69, 8.09, 26.91], [-1.21, 8.12, 24.93], [-3.42, -0.84, 24.95], [-3.43, 6.85, 24.96], [-1.2, 5.56, 24.96], [-4.13, -2.06, 23.01], [-1.93, 6.88, 22.99], [-1.92, 4.33, 22.97], [-4.14, 5.61, 22.97], [-2.65, 5.62, 20.97], [-4.83, 6.95, 21.0], [-2.63, 8.2, 21.03], [-0.42, 6.92, 21.03], [-3.36, -0.82, 19.06], [-1.11, 8.28, 19.11], [-1.14, 5.69, 19.06], [-3.33, 6.98, 19.03], [-4.2, 2.94, 28.78], [-6.41, 4.23, 28.89], [-6.42, 1.7, 28.88], [-4.17, 0.4, 28.88], [-7.13, 2.99, 26.99], [-4.92, 1.69, 26.94], [-2.71, 2.98, 26.91], [-4.91, 4.25, 26.91], [-3.43, 4.28, 24.93], [-5.64, 5.57, 24.95], [-5.65, 3.0, 24.96], [-3.42, 1.72, 24.96], [-6.36, 4.33, 23.0], [-4.14, 3.06, 22.97], [-4.14, 0.5, 22.97], [-6.35, 1.77, 22.97], [-4.84, 1.85, 20.95], [-7.07, 3.06, 20.98], [-4.91, 4.37, 21.0], [-2.6, 3.05, 21.01], [-5.56, 5.77, 19.08], [-3.4, 4.33, 19.12], [-3.36, 1.81, 18.98], [-5.62, 3.12, 18.94], [-8.64, -4.75, 28.78], [-1.98, 1.67, 28.89], [-1.99, -0.86, 28.88], [-8.61, 2.96, 28.88], [-2.69, 0.43, 26.99], [-0.49, 9.37, 26.94], [-7.15, 5.54, 26.91], [-0.47, 1.69, 26.91], [-7.87, -3.41, 24.93], [-1.2, 3.01, 24.95], [-1.21, 0.44, 24.96], [-7.86, 4.28, 24.96], [-1.92, 1.76, 23.0], [-8.57, -4.63, 22.99], [-8.57, 3.06, 22.97], [-1.91, -0.79, 22.97], [-0.41, 9.51, 20.95], [-2.67, 0.52, 20.98], [-0.44, 1.81, 21.02], [-7.06, 5.63, 21.01], [-1.06, 3.18, 19.06], [-7.82, -3.33, 19.09], [-7.71, 4.38, 19.03], [-1.22, 0.62, 19.06], [-6.42, -0.9, 28.78], [-8.63, 0.39, 28.89], [-8.64, -2.15, 28.88], [-6.39, -3.45, 28.88], [-0.48, 4.27, 26.99], [-7.14, -2.15, 26.94], [-4.93, -0.86, 26.91], [-7.13, 0.4, 26.91], [-5.65, 0.44, 24.93], [-7.86, 1.73, 24.95], [-7.87, -0.84, 24.96], [-5.64, -2.13, 24.96], [-8.57, 0.5, 23.01], [-6.36, -0.8, 22.99], [-6.35, -3.35, 22.97], [-8.57, -2.07, 22.97], [-7.09, -2.07, 20.97], [-0.41, 4.39, 21.01], [-7.09, 0.51, 21.02], [-4.85, -0.78, 21.02], [-7.86, 1.78, 19.08], [-5.55, 0.59, 19.14], [-5.6, -2.01, 19.04], [-7.79, -0.76, 19.02]], "relaxed_positions_A": [[-5.92, 3.43, 6.95], [-1.5, 0.87, 7.18], [-2.96, 3.4, 7.18], [-4.42, 0.87, 7.18], [-5.92, 0.0, 9.5], [-4.47, 2.58, 9.48], [-2.96, -0.03, 9.49], [-7.36, 2.59, 9.49], [-2.96, 1.71, 11.9], [-7.4, 4.27, 11.9], [-5.92, 1.71, 11.9], [-4.44, 4.27, 11.9], [-5.91, 3.41, 14.29], [-1.48, 0.85, 14.28], [-2.95, 3.4, 14.29], [-4.43, 0.85, 14.3], [-5.93, -0.01, 16.66], [-4.43, 2.57, 16.73], [-5.97, 5.12, 16.76], [-7.42, 2.61, 16.78], [-0.0, 3.43, 6.95], [-4.46, 6.0, 7.18], [-5.91, -1.72, 7.18], [-7.38, -4.25, 7.18], [-8.87, -5.12, 9.5], [-7.43, -2.54, 9.48], [-5.92, 5.09, 9.49], [-1.44, 2.59, 9.49], [-5.92, -3.42, 11.9], [-1.48, 4.27, 11.9], [0.0, 1.71, 11.9], [-7.4, -0.85, 11.9], [-8.87, -1.7, 14.34], [-4.46, 5.99, 14.3], [-5.92, -1.71, 14.31], [-7.39, -4.26, 14.32], [-0.05, 0.01, 16.64], [-7.33, -2.56, 16.79], [-8.86, 0.1, 16.78], [-1.64, 2.48, 16.77], [-2.96, -1.7, 6.95], [-7.42, 0.87, 7.18], [-8.87, 3.4, 7.18], [-1.46, 6.0, 7.18], [-2.96, 5.13, 9.5], [-1.51, 7.71, 9.48], [-8.87, -0.03, 9.49], [-4.4, -2.54, 9.49], [0.0, 6.83, 11.9], [-4.44, -0.85, 11.9], [-2.96, 6.83, 11.9], [-1.48, -0.85, 11.9], [-2.97, 8.53, 14.34], [-7.41, 0.86, 14.32], [-0.01, 8.52, 14.31], [-1.47, 5.98, 14.29], [-2.96, 5.14, 16.64], [-1.47, 7.62, 16.74], [-2.99, 0.13, 16.79], [-4.5, 7.63, 16.78], [-1.97, 6.81, 28.8], [-4.18, -2.14, 28.92], [-4.19, 5.57, 28.9], [-1.93, 4.27, 28.9], [-4.9, 6.86, 27.01], [-2.69, 5.56, 26.96], [-0.48, 6.85, 26.93], [-2.67, 8.12, 26.93], [-1.19, 8.15, 24.95], [-3.41, -0.81, 24.97], [-3.41, 6.87, 24.98], [-1.18, 5.59, 24.98], [-4.12, -2.05, 23.02], [-1.91, 6.9, 23.01], [-1.91, 4.34, 22.99], [-4.13, 5.62, 22.99], [-2.66, 5.62, 20.98], [-4.83, 6.94, 21.01], [-2.63, 8.2, 21.03], [-0.42, 6.93, 21.03], [-3.37, -0.84, 19.05], [-1.12, 8.28, 19.1], [-1.16, 5.69, 19.07], [-3.34, 6.96, 19.04], [-4.19, 2.97, 28.8], [-6.4, 4.26, 28.92], [-6.41, 1.73, 28.9], [-4.15, 0.42, 28.9], [-7.12, 3.02, 27.01], [-4.91, 1.72, 26.96], [-2.7, 3.01, 26.93], [-4.89, 4.28, 26.93], [-3.41, 4.31, 24.95], [-5.62, 5.6, 24.97], [-5.63, 3.03, 24.98], [-3.4, 1.74, 24.98], [-6.35, 4.34, 23.01], [-4.13, 3.06, 22.99], [-4.14, 0.51, 22.99], [-6.34, 1.78, 22.98], [-4.83, 1.85, 20.96], [-7.07, 3.05, 20.98], [-4.9, 4.36, 21.01], [-2.61, 3.05, 21.01], [-5.57, 5.75, 19.08], [-3.4, 4.33, 19.11], [-3.36, 1.8, 19.01], [-5.63, 3.11, 18.95], [-8.62, -4.72, 28.8], [-1.96, 1.7, 28.92], [-1.97, -0.84, 28.9], [-8.59, 2.99, 28.9], [-2.68, 0.46, 27.01], [-0.47, 9.4, 26.96], [-7.13, 5.57, 26.93], [-0.45, 1.71, 26.93], [-7.85, -3.38, 24.95], [-1.19, 3.03, 24.97], [-1.19, 0.47, 24.98], [-7.84, 4.31, 24.98], [-1.91, 1.78, 23.01], [-8.57, -4.62, 23.0], [-8.57, 3.07, 22.99], [-1.9, -0.78, 22.99], [-0.41, 9.51, 20.96], [-2.67, 0.51, 20.99], [-0.43, 1.81, 21.02], [-7.06, 5.64, 21.02], [-1.06, 3.19, 19.04], [-7.82, -3.33, 19.09], [-7.74, 4.37, 19.05], [-1.21, 0.6, 19.07], [-6.4, -0.88, 28.8], [-8.61, 0.42, 28.92], [-8.63, -2.12, 28.9], [-6.37, -3.42, 28.9], [-0.46, 4.3, 27.01], [-7.13, -2.13, 26.96], [-4.92, -0.83, 26.93], [-7.11, 0.43, 26.93], [-5.63, 0.47, 24.95], [-7.84, 1.75, 24.97], [-7.85, -0.81, 24.98], [-5.62, -2.1, 24.98], [-8.56, 0.51, 23.02], [-6.35, -0.78, 23.0], [-6.34, -3.34, 22.99], [-8.57, -2.06, 22.99], [-7.09, -2.07, 20.98], [-0.41, 4.39, 21.01], [-7.09, 0.52, 21.02], [-4.85, -0.77, 21.03], [-7.87, 1.79, 19.07], [-5.55, 0.59, 19.14], [-5.62, -2.02, 19.07], [-7.79, -0.76, 19.03]], "largest_force_eV_per_A": 0.024}, "run_times": ["structure search with the learned potential PET-MAD and D3 (156 atoms): 342 s on 16 vCPUs (AMD EPYC).", "r²SCAN+rVV10 relaxation of a slab in our DFT code, 3 runs (60 to 156 atoms): 84 to 540 s each on 16 vCPUs (Intel Xeon).", "r²SCAN+rVV10 single point of a slab in our DFT code, 3 runs (60 to 156 atoms): 140 to 619 s each on 16 vCPUs (Intel Xeon)."]}